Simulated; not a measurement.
{"formula": "Ni2CoTe2", "space_group": "Ibam", "property": "band gap", "method": {"name": "HSE06, without phonons or spin–orbit coupling, but for the values that name the coupling", "program": "dft", "known_error": "In our tests HSE06 closed several narrow gaps, of up to 0.3 eV, and an optical one of 0.75 eV. A zero can also be false where the real crystal has a lower symmetry."}, "notes": ["The calculation keeps the crystal's symmetry, so it could miss a gap that needs orbitals or charges to order, or atoms to pair."], "values": {"band_gap_eV": 0.0, "band_gap_with_spin_orbit_eV": 0.0}, "structure": {"cell": {"a": 5.989, "b": 10.437, "c": 5.179}, "sites": [["Ni", "8j", 0.1532, 0.3934, 0], ["Co", "4a", 0, 0, 0.25], ["Te", "8j", 0.2436, 0.1432, 0]], "relaxed_in": "r²SCAN", "starting_structure": "a calculated one from the Alexandria database"}, "ground_state": {"method": "r²SCAN", "program": "dft", "energy_above_hull_meV_per_atom": 145, "band_gap_eV": 0.0, "band_gap_with_spin_orbit_eV": 0.0, "magnetic_order": "none"}, "notes_on_the_results": {"notes": ["When HSE06 is made self-consistent with spin–orbit coupling, there is still no gap."]}, "run_times": {"this_property": ["HSE06 single point with band energies (10 atoms, 135 k-points, bands at 11 k-points): 59 s on 16 vCPUs (Intel Xeon).", "HSE06 single point (10 atoms, 135 k-points): 63 s on 16 vCPUs (Intel Xeon).", "r²SCAN+SOC single point with band energies (10 atoms, 200 k-points, with a search for the band edges over many further k-points): 24 s on 16 vCPUs (Intel Xeon).", "HSE06+SOC single point with band energies (10 atoms, 135 k-points, bands at 5 k-points): 14 min on 32 vCPUs (Intel Xeon).", "Together these used 8.1 vCPU-hours."]}}